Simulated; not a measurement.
{"formula": "CrFeIr6", "space_group": "P4/mmm", "property": "Bader charges", "method": {"name": "r²SCAN, with Bader's analysis of the density", "program": "our DFT code", "known_error": "In our tests on over 100 crystals, our DFT code's and VASP's mean charges of an element differed by 0.01 e in the median, and by about 0.3 e at most, in perchlorates, where our DFT code's match a calculation with all the electrons."}, "notes": ["A Bader charge is not an oxidation state: in a salt it's usually smaller, and in an alloy it also counts how the atoms share the space.", "Our own script averages the atoms' charges, and gives any maximum of the density on a bond between two like atoms of a non-metal or metalloid to those atoms.", "Electrons between the atoms, as in an electride, count as an atom's unless the density has a maximum there.", "The values leave out spin–orbit coupling.", "The remaining notes are on the crystal's structure and ground state.", "r²SCAN puts the magnetic metals Cr, Fe and Co too low in energy beside many of their compounds, so one that has been made can seem unstable, most of all where that element is among its competing phases.", "r²SCAN can give a metal moments that are too large, or that the real one lacks, and can choose the wrong order."], "caution": "The crystal's structure or ground state is in some doubt; see the notes after the results.", "values": {"mean_charges_e": {"Cr": 1.16, "Fe": 0.9, "Ir": -0.34}, "mean_basin_volumes_Å3": {"Cr": 8.7, "Fe": 9.1, "Ir": 15.4}}, "structure": {"cell": {"a": 3.807, "c": 7.617}, "sites": [["Cr", "1a", 0, 0, 0], ["Fe", "1b", 0, 0, 0.5], ["Ir", "1c", 0.5, 0.5, 0], ["Ir", "1d", 0.5, 0.5, 0.5], ["Ir", "4i", 0, 0.5, 0.2479]], "relaxed_in": "r²SCAN", "starting_structure": "a calculated one from the Alexandria database"}, "ground_state": {"method": "r²SCAN", "program": "our DFT code", "energy_above_hull_meV_per_atom": 23, "magnetic_order": "ferrimagnetic", "kind_of_order_is_decided_in_this_method": false}, "notes_on_the_results": {"notes": ["The remaining notes are on the crystal's structure and ground state.", "The magnetic order is undecided, since the lowest states are too close to rank with confidence."]}, "run_times": {"this_property": ["Our DFT code, r²SCAN single point with Bader charges (8 atoms, 800 k-points, spin-polarised): 82 s on 4 vCPUs (AMD EPYC)."]}}